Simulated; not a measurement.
{"material": "amorphous Y₀.₇Ga₀.₃O₁.₅ on GaN", "family": "amorphous insulators on GaN and silicon carbide", "design": {"channel": "GaN", "host": "Y", "guest": "Ga", "share": 0.3, "nitrogen": 0}, "what": "band alignment of amorphous Y₀.₇Ga₀.₃O₁.₅ on GaN(0001)", "method": "The line-up is the mean of 10 stacks in r²SCAN, and the insulator's edges are the median of 6 vibrating cells in dielectric-dependent PBE0. All were quenched with the learned potential PET-MAD. The channel's edges are HSE06's, with spin–orbit coupling. The code is our DFT code, but for the channel's lattice and spin–orbit shift and the permittivity, which are VASP's. The interfaces are abrupt, with no interlayer. A stack has a gap if r²SCAN gives it over 0.3 eV at its one k-point. The others are averaged in, and the barriers are unsound if they are the majority. The optical permittivity is from r²SCAN in VASP.", "check_against_measurements": {"summary": "Barriers for holes were compared with 18 photoemission values from three groups, mostly of simple oxides on GaN. A change of insulator within one group's values was 0.63 eV off, against 1.03 eV for predicting no change, but among the metal oxides alone it was hardly better than predicting no change. Barriers for electrons failed the same check (1.6 eV off, no better than no change), and oxynitrides, the interface's own dipole and the other properties are unchecked.", "properties": {"barrier for holes": {"bar": "missed, with an error in a change of 0.63 eV, where 0.5 was allowed and predicting no change gives 1.03", "least_change_taken_as_resolved": "0.65 eV"}}, "failed": {"barrier for electrons": "an error in a change of 1.63 eV, against a bar of 0.50 and 1.60 for predicting no change"}}, "known_limit": "Against 12 measured cases on GaN and SiC, ten of this method's conduction edges were within about 0.8 eV, as often high as low. MgO's was about 3 eV too low, and that of an oxide of Al and Ti 1.5 eV too high. So a change in the barrier for electrons between insulators was no better than predicting none.", "caveats": ["By our own rule, a cell is partly crystallised if its cations' strongest Bragg peak is over half a perfect crystal's. Glassy ones have 0.15 to 0.4 of it, and some lie between.", "The hybrid's gaps of these glasses can miss those of real films by about 2 eV either way. Silica's is 9.9 eV against a measured 8.9 (Afanas'ev and Stesmans, 2000), and MgO's barriers on GaN are 2.3 eV for holes and 0.1 for electrons, against a measured 1.2 and 2.8 (Supardan and colleagues, 2019)."], "percent_of_stacks_with_a_gap": 100.0, "channel_gap_ev": 3.154, "values": {"electron_barrier_ev": 1.231, "hole_barrier_ev": 1.147, "insulator_gap_ev": 5.532, "density_g_cm3": 4.921, "optical_permittivity": 3.63}, "standard_errors_of_sampling": {"electron_barrier_ev": 0.116, "hole_barrier_ev": 0.102, "insulator_gap_ev": 0.069, "density_g_cm3": 0.056, "optical_permittivity": 0.04}, "partly_crystallised_but_counted_with_the_rest": {"stacks": "0 of 10", "cells_of_the_glass": "0 of 6"}, "definitions": "The barrier for holes is the channel's valence edge less the insulator's, and that for electrons is the insulator's conduction edge less the channel's. By our own rule, the glass's valence edge passes over one filled level for every 20 anions, which in oxides usually puts it 0.2 to 0.7 eV under the highest, and with nitrogen can put it further. Its conduction edge passes over up to as many empty levels that are spread over fewer than ten atoms.", "run_times": ["r²SCAN and HSE06 on the channel's crystal in our DFT code (4 atoms): 11 s on 16 vCPUs (Intel Xeon).", "melt, quench and vibrations of the glass with PET-MAD, 6 runs (100 atoms): 1,458 to 2,044 s each on 4 vCPUs (AMD EPYC).", "r²SCAN relaxation of the glass in our DFT code, 6 runs (100 atoms): 153 to 437 s each on 16 vCPUs (AMD EPYC, Intel Xeon).", "levels of the glass in our DFT code, once with HSE06 and twice with dielectric-dependent PBE0, 6 runs (100 atoms): 248 to 917 s each on 16 vCPUs (AMD EPYC, Intel Xeon).", "melt and quench of the insulator on the channel with PET-MAD, 10 runs (287 atoms): 673 to 2,195 s each on 16 vCPUs (AMD EPYC, Intel Xeon).", "r²SCAN relaxation of the stack in our DFT code, 10 runs (377 atoms): 387 to 1,108 s each on 16 vCPUs (Intel Xeon)."]}